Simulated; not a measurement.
{"formula": "CrPd5Bi", "space_group": "P4/mmm", "property": "relaxed structure and formation energy", "method": {"name": "r²SCAN", "program": "dft", "known_error": "On magnetic metals in our tests, it missed measured formation enthalpies by 0.08 eV per atom and volumes by 2% on average. Its competing phases and elements may have used any of our builds. Put on one zero, their energies agreed within 0.13 meV per atom in nine of ten, but about one magnetic run in fifty ended in another state."}, "notes": ["A learned potential took the relaxation's first steps, and DFT finished it. No distortion of lower symmetry was looked for, except any that an order of spins or orbitals brings, so the crystal may be unstable against one.", "The values with spin–orbit coupling rest on a further run, with no atom moved and the spins started along c. All the others leave it out. In our tests on four compounds of Pb, formation energies lay 0.12 eV per atom below measured enthalpies on average without the coupling, and 0.03 below with it.", "The hull is built from a list of measured and predicted phases of these elements, in the same method. Most of those were relaxed by a learned potential and then loosely by DFT, which in a few left the potential's cell as it was.", "In our tests the cohesive energies of 22 transition metals missed by 0.4 eV per atom on average, and a compound carries its elements' errors in proportion.", "Without spin–orbit coupling, which lowers free atoms of Tl, Pb, Bi and Po, the cohesive energy is too high.", "The states at the Fermi level are averaged over about 0.1 eV.", "A label such as Pd1 counts that element's sites, in the structure's order.", "Our list of phases has no other structure of this formula, so none was compared.", "r²SCAN puts the magnetic metals Cr, Fe and Co too low in energy beside many of their compounds, so one that has been made can seem unstable, most of all where that element is among its competing phases. In our tests, the formation energies of CoSb, Co₂P, Zr₂Co, HfCo₂, FeGe, FeSi and Cr₃Si lay about 0.1 to 0.2 eV per atom above measured ones, but those of Pt's alloys with Cr or Fe (CrPt₃, FePt, FePt₃ and Fe₃Pt) lay about as far below.", "r²SCAN can give a metal moments that are too large, or that the real one lacks, and can choose the wrong order."], "structure": {"cell": {"a": 3.945, "c": 7.752}, "sites": [["Cr", "1a", 0, 0, 0], ["Pd", "1c", 0.5, 0.5, 0], ["Pd", "4i", 0, 0.5, 0.2487], ["Bi", "1d", 0.5, 0.5, 0.5]], "relaxed_in": "r²SCAN", "before_relaxation": {"source": "a calculated one from the Open Quantum Materials Database", "space_group": "P4/mmm", "cell": {"a": 3.984, "c": 7.63}, "sites": [["Cr", "1a", 0, 0, 0], ["Pd", "1c", 0.5, 0.5, 0], ["Pd", "4i", 0, 0.5, 0.2476], ["Bi", "1d", 0.5, 0.5, 0.5]]}}, "values": {"formation_energy_eV_per_atom": -0.181, "energy_above_hull_meV_per_atom": 27, "cohesive_energy_eV_per_atom": 3.93, "band_gap_eV": 0.0, "states_at_fermi_level_per_eV_per_atom": 0.73, "unenhanced_sommerfeld_coefficient_mJ_per_K2_per_mol_of_atoms": 1.72, "density_g_per_cm3": 10.92, "volume_Å3_per_atom": 17.23, "magnetic_order": "antiferromagnetic", "kind_of_order_is_decided_in_this_method": true, "net_moment_μB_per_formula_unit": 0.0, "formation_energy_with_spin_orbit_eV_per_atom": -0.156, "band_gap_with_spin_orbit_eV": 0.0, "states_at_fermi_level_with_spin_orbit_per_eV_per_atom": 0.74, "dimensions_of_bonding": 3, "is_polar": false, "nearest_neighbours_Å": {"Cr–Pd": 2.76, "Pd–Pd": 2.76, "Pd–Bi": 2.77}, "neighbours": {"Cr": "12 Pd (8 at 2.76 and 4 at 2.79 Å) [cuboctahedron]", "Pd1": "8 Pd at 2.76 Å and 4 Cr at 2.79 Å [cuboctahedron]", "Pd2": "2 Cr at 2.76 Å, 6 Pd (2 at 2.76 and 4 at 2.79 Å) and 2 Bi at 2.77 Å", "Bi": "8 Pd at 2.77 Å [distorted cube]"}, "shortest_distances_of_other_pairs_Å": {"Cr–Cr": 3.94, "Bi–Bi": 3.94}, "lowest_mixture_of_other_formulas": [{"formula": "Pd5Bi2", "space_group": "C2/m", "share_of_atoms": 0.5, "formation_energy_eV_per_atom": -0.256, "structure_is_from": "the Materials Project"}, {"formula": "Cr3Pd7", "space_group": "C2/m", "share_of_atoms": 0.357, "formation_energy_eV_per_atom": -0.159, "structure_is_from": "Alexandria"}, {"formula": "CrPd3", "space_group": "Pm-3m", "share_of_atoms": 0.143, "formation_energy_eV_per_atom": -0.161, "structure_is_from": "the Materials Project"}], "energy_above_that_mixture_meV_per_atom": 27}, "notes_on_the_results": {"notes": ["The formation energy is relative to antiferromagnetic bcc Cr, fcc Pd (ferromagnetic in r²SCAN, unlike the real metal; the moments lower that metal by about 10 meV per Pd atom) and rhombohedral Bi."]}, "run_times": {"relaxation_and_ground_state": ["The learned potential PET-OMat, first guess at the structure, which DFT may not use (7 atoms): 7 s on 4 vCPUs (Intel Xeon).", "r²SCAN single point, 9 runs (spin-polarised): from 9 s (7 atoms, 64 k-points) to 29 s (7 atoms, 810 k-points) on 4 vCPUs (AMD EPYC), summing to 2.9 min.", "r²SCAN single point, 3 runs (14 atoms, spin-polarised): from 15 s (192 k-points, light settings) to 16 s (392 k-points) on 16 vCPUs (AMD EPYC), summing to 47 s.", "r²SCAN relaxation (7 atoms, 294 k-points, spin-polarised, 5 steps): 11 s on 16 vCPUs (AMD EPYC).", "r²SCAN single point with band energies (14 atoms, 392 k-points, bands at 99 k-points, spin-polarised): 32 s on 16 vCPUs (AMD EPYC).", "r²SCAN single point with density of states (14 atoms, 72 k-points, 576-point k-mesh for the density of states, spin-polarised): 17 s on 16 vCPUs (AMD EPYC).", "r²SCAN+SOC single point with density of states (14 atoms, 72 k-points, 576-point k-mesh for the density of states): 46 s on 16 vCPUs (AMD EPYC).", "Together these used 53 vCPU-minutes."]}}